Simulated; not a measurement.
{"formula": "Zr5TaZn4", "space_group": "P4/mmm", "property": "relaxed structure and formation energy", "method": {"name": "r²SCAN", "program": "dft", "known_error": "On alloys and other crystals with few anions or none in our tests, it missed measured formation enthalpies by 0.05 eV per atom and volumes by 1.5% on average. Its competing phases and elements may have used any of our builds. Put on one zero, their energies agreed within 0.13 meV per atom in nine of ten, but about one magnetic run in fifty ended in another state."}, "notes": ["A learned potential took the relaxation's first steps, and DFT finished it. No distortion of lower symmetry was looked for, except any that an order of spins or orbitals brings, so the crystal may be unstable against one.", "The values with spin–orbit coupling rest on a further run, with no atom moved and the spins started along c. All the others leave it out.", "The hull is built from a list of measured and predicted phases of these elements, in the same method. Most of those were relaxed by a learned potential and then loosely by DFT, which in a few left the potential's cell as it was.", "In our tests the cohesive energies of 22 transition metals missed by 0.4 eV per atom on average, and a compound carries its elements' errors in proportion.", "The states at the Fermi level are averaged over about 0.1 eV.", "A label such as Zr1 counts that element's sites, in the structure's order.", "The formation energy is relative to ω-Zr (lower in r²SCAN than its usual form), bcc Ta and hcp Zn.", "Our list of phases has no other structure of this formula, so none was compared.", "The magnetic orders were compared without spin–orbit coupling, which is strong on Ta, and can change which is lowest."], "caution": "Some of these results are doubtful; see the notes after them.", "structure": {"cell": {"a": 3.331, "c": 17.027}, "sites": [["Zr", "1a", 0, 0, 0], ["Zr", "2g", 0, 0, 0.1956], ["Zr", "2g", 0, 0, 0.3931], ["Ta", "1d", 0.5, 0.5, 0.5], ["Zn", "2h", 0.5, 0.5, 0.0973], ["Zn", "2h", 0.5, 0.5, 0.2931]], "relaxed_in": "r²SCAN", "before_relaxation": {"source": "a calculated one from the Alexandria database", "space_group": "P4/mmm", "cell": {"a": 3.369, "c": 16.866}, "sites": [["Zr", "1a", 0, 0, 0], ["Zr", "2g", 0, 0, 0.1965], ["Zr", "2g", 0, 0, 0.3957], ["Ta", "1d", 0.5, 0.5, 0.5], ["Zn", "2h", 0.5, 0.5, 0.0979], ["Zn", "2h", 0.5, 0.5, 0.2951]]}}, "values": {"formation_energy_eV_per_atom": -0.218, "energy_above_hull_meV_per_atom": 40, "cohesive_energy_eV_per_atom": 4.45, "band_gap_eV": 0.0, "states_at_fermi_level_per_eV_per_atom": 0.57, "unenhanced_sommerfeld_coefficient_mJ_per_K2_per_mol_of_atoms": 1.34, "density_g_per_cm3": 7.9, "volume_Å3_per_atom": 18.89, "magnetic_order": "antiferromagnetic", "kind_of_order_is_decided_in_this_method": true, "net_moment_μB_per_formula_unit": 0.0, "formation_energy_with_spin_orbit_eV_per_atom": -0.22, "band_gap_with_spin_orbit_eV": 0.0, "states_at_fermi_level_with_spin_orbit_per_eV_per_atom": 0.56, "dimensions_of_bonding": 3, "is_polar": false, "nearest_neighbours_Å": {"Zr–Zn": 2.88, "Zr–Ta": 2.98}, "neighbours": {"Zr1": "8 Zn at 2.88 Å and 6 Zr at 3.33 Å", "Zr2": "8 Zn (4 at 2.88 and 4 at 2.89 Å) and 6 Zr (5 at 3.33 and 1 at 3.36 Å)", "Zr3": "4 Zn at 2.91 Å, 4 Ta at 2.98 Å and 6 Zr (4 at 3.33, 1 at 3.36 and 1 at 3.64 Å)", "Ta": "8 Zr at 2.98 Å and 4 Ta at 3.33 Å", "Zn1": "8 Zr (4 at 2.88 and 4 at 2.89 Å) and 6 Zn (1 at 3.31 and 5 at 3.33 Å)", "Zn2": "8 Zr (4 at 2.88 and 4 at 2.91 Å) and 5 Zn at 3.33 Å"}, "shortest_distances_of_other_pairs_Å": {"Ta–Zn": 3.52}, "lowest_mixture_of_other_formulas": [{"formula": "ZrZn", "space_group": "Pm-3m", "share_of_atoms": 0.8, "formation_energy_eV_per_atom": -0.322, "structure_is_from": "the Materials Project"}, {"formula": "Ta", "space_group": "P-42_1m", "share_of_atoms": 0.1, "formation_energy_eV_per_atom": -0.01, "lies_below_the_elements_reference": true, "structure_is_from": "the Materials Project"}, {"formula": "Zr", "share_of_atoms": 0.1}], "energy_above_that_mixture_meV_per_atom": 40}, "notes_on_the_results": {"notes": ["Only some starts reach its moments, and DFT often gives such a metal moments that the real one lacks, so this one's may not be real."]}, "run_times": {"relaxation_and_ground_state": ["The learned potential PET-MAD, first guess at the structure, which DFT may not use (10 atoms): 9 s on 4 vCPUs (AMD EPYC).", "r²SCAN single point, 8 runs (10 atoms): from 10 s (256 k-points, light settings) to 21 s (256 k-points, spin-polarised, light settings) on 4 vCPUs (AMD EPYC), summing to 2.0 min.", "r²SCAN single point, 9 runs: from 12 s (10 atoms, 1,024 k-points) to 78 s (40 atoms, 256 k-points, spin-polarised) on 16 vCPUs (AMD EPYC), summing to 4.0 min.", "r²SCAN relaxation, 6 runs: from 9 s (10 atoms, 256 k-points, 5 steps) to 2.1 min (40 atoms, 256 k-points, spin-polarised, 5 steps) on 16 vCPUs (AMD EPYC), summing to 4.5 min.", "r²SCAN single point with band energies (40 atoms, 256 k-points, bands at 64 k-points, spin-polarised): 2.9 min on 16 vCPUs (AMD EPYC).", "r²SCAN single point with density of states (40 atoms, 49 k-points, 392-point k-mesh for the density of states, spin-polarised): 59 s on 16 vCPUs (AMD EPYC).", "r²SCAN+SOC single point with density of states (40 atoms, 49 k-points, 392-point k-mesh for the density of states): 4.3 min on 16 vCPUs (AMD EPYC).", "Together these used 4.6 vCPU-hours."]}}